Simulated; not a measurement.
{"material": "MnSb on AlN(0001)", "family": "contacts to nitride semiconductors", "design": {"semiconductor": "AlN", "face": "(0001)", "contact": "MnSb"}, "method": "Our DFT code. The contact is strained by up to 7% to fit the semiconductor's face, in up to eight orientations. For each, the learned potential PET-MAD searches where the two crystals end and how their outer atoms lie. Cells are ranked by its interface energy plus its energy for straining 1 nm of the contact. The lowest four, of those within 0.4 J/m² of the lowest, are relaxed in r²SCAN with PAW at 480 eV. Each alternates semiconductor and contact, with no vacuum and two interfaces, which are searched separately. Unless the face is polar, its barrier is the mean of the two. The electrostatic potential in the semiconductor's middle places the bulk's HSE06 band edges against r²SCAN's Fermi level, and the result is the mean over the cells. A cell's k-mesh is shifted to leave out the zone's centre and its other high-symmetry points, so that r²SCAN's narrow gap holds the Fermi level back less. VASP supplied the edges' small steps from the k-mesh to the true extrema, and the valence edge's rise by spin–orbit coupling.", "check_against_measurements": {"summary": "This method failed its comparison with measurements on such contacts. Against published electron barriers of 13 contacts on GaN and AlN, it was 1.16 eV off (root mean square), though studies of n-type and p-type layers differ by more than that among themselves. Within one study, the difference between two contacts was 1.00 eV off, which is worse than the 0.42 eV of predicting none. AlGaN₂, BN, most compounds and interface energies are unchecked. That comparison came before the search was made to favour stoichiometric faces, and a rerun of most of its cases was still worse than predicting none. The calculated gaps of GaN and AlN are 3.15 and 5.61 eV, against a measured 3.43 (Liu et al., MRS Proceedings) and 6.02 (Physical Review B 82, 075208, 2010). So these values are this method's, and aren't known to be a real contact's.", "properties": {}}, "no_result": "1 of its 1 cells gave no result, as their electrons didn't reach self-consistency, their distances or energies were impossible, or their runs were lost.", "run_times": ["structure search with the learned potential PET-MAD (176 atoms): 920 s on 16 vCPUs (AMD EPYC)."]}